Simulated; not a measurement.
{"formula": "RbDyW2O8", "space_group": "P-3m1", "property": "effective masses", "method": {"name": "r²SCAN without spin–orbit coupling or phonons, as the bare bands' conductivity masses, averaged over each edge's carriers at 300 K", "program": "Our DFT code and BoltzTraP2 26.3.1"}, "notes": ["A carrier's mass is the harmonic mean over directions.", "The distance to the next band is the least at one k-point, among the states within 0.1 eV of the edge.", "Spin–orbit coupling on its heavy atoms can change the masses markedly.", "Real 4f levels, which are left out, can lie within the gap, and then take the place of a band edge.", "The remaining notes are on the crystal's structure and ground state.", "Dy is calculated as trivalent, with its 4f electrons held in the core, so their moment and levels are left out. Its PAW file is pslibrary's, regenerated with an added f projector that was set by agreement with VASP.", "The gap in r²SCAN is usually too narrow, but the 4f levels that are left out, above all Pr's and Tb's, can really lie inside a wide gap, and make the real one narrower still.", "With spin–orbit coupling a gap in r²SCAN is usually too narrow, so it needn't be nearer the real one than the gap without.", "The ground state's values with spin–orbit coupling are our DFT code's without it, plus the changes that VASP finds in r²SCAN, since our DFT code can't add it with our PAW files that hold 4f electrons in the core."], "caution": "Some of these results are doubtful; see the notes after them.", "structure": {"cell": {"a": 5.993, "c": 7.69}, "sites": [["Rb", "1a", 0, 0, 0], ["Dy", "1b", 0, 0, 0.5], ["W", "2d", "1/3", "2/3", 0.2453], ["O", "2d", "1/3", "2/3", 1.0193], ["O", "6i", 0.1701, 0.8299, 0.3205]], "relaxed_in": "r²SCAN", "starting_structure": "a calculated one from the Open Quantum Materials Database"}, "values": {"electron_mass_mₑ": 1.4, "electron_masses_by_direction_mₑ": {"in the ab plane": 1.1, "along c": 5.6}, "electron_density_of_states_mass_mₑ": 2.5, "effective_density_of_conduction_states_at_300_K_per_cm3": 1e+20, "conduction_bottom_at": "Γ", "distance_to_the_next_conduction_band_eV": 0.0, "hole_mass_mₑ": 4.1, "hole_masses_by_direction_mₑ": {"in the ab plane": 3.9, "along c": 4.6}, "hole_density_of_states_mass_mₑ": 10, "effective_density_of_valence_states_at_300_K_per_cm3": 7.9e+20, "valence_top_at": "M", "distance_to_the_next_valence_band_eV": 0.0}, "ground_state": {"method": "r²SCAN", "program": "our DFT code", "energy_above_hull_meV_per_atom": 56, "magnetic_order_without_4f_moments": "none"}, "notes_on_the_results": {"notes": ["Two bands meet at the conduction bottom, to within 5 meV.", "The remaining notes are on the crystal's structure and ground state.", "The crystal lies 56 meV per atom above another structure of this formula, one built by analogy with a form of RbYW₂O₈, in space group C2/c.", "Another structure of this formula, one from the Materials Project in space group P2_1/c, lies 41 meV per atom below the crystal.", "The ground state's band edges weren't searched for again with spin–orbit coupling, so its gap with that may be too wide."], "on_the_method": {"known_error": "We have no test on bands as narrow as its holes', whose masses depend strongly on the functional, and whose real carriers often hop as small polarons."}}, "run_times": {"this_property": ["Our DFT code, r²SCAN single point with band energies, 2 runs (12 atoms, 36 k-points): 6 s (bands at 1 k-point) and 11 s (bands at 38 k-points) on 4 vCPUs (Intel Xeon).", "Our DFT code, r²SCAN single point with band energies, 4 runs (12 atoms, 36 k-points): from 13 s (bands at 320 k-points) to 22 s (bands at 253 k-points) on 16 vCPUs (Intel Xeon), summing to 71 s.", "BoltzTraP2, band interpolation and Boltzmann transport (12 atoms, 8 bands, 484 irreducible k-points): 7 s on 4 vCPUs (Intel Xeon).", "Together these used 21 vCPU-minutes."]}}